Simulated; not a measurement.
{"formula": "CaYCuTeSe2", "space_group": "Cmcm", "property": "point defect", "of": {"defect": "N on Se's site"}, "method": {"name": "HSE06 supercell at one k-point, with the atoms held where r²SCAN+rVV10 left them after a search in PBEsol, and corrected for its size", "program": "VASP 6.6.1, with our DFT code for the band gap and the permittivities, and pydefect 0.10.1 for the correction"}, "notes": ["Charges from +1 to −1 were calculated, in a supercell of 60 atoms whose images lie 11.1 Å apart. There, at one mean-value k-point, away from Γ, VASP relaxed nine defect structures with PBEsol, and then, with r²SCAN+rVV10, the best at each charge that the defect held. A relaxation stops, often at its first step in the second functional, once it is predicted to gain under 4 meV more in the first or 8 meV in the second, and that gain is counted. One that runs out of steps may have up to 50 meV left. The size correction (after Kumagai and Oba) uses a static permittivity of 13.1 to 17.3 by axis.", "Only the nearest neighbours are listed, so longer bonds may be left out.", "A shallow level's depth isn't the hybrid's own, since the model takes its mass and permittivity from the study in r²SCAN.", "The remaining notes are on the crystal's structure and ground state.", "r²SCAN+rVV10 puts Cu's and Ag's filled d levels too high, so such a compound's gap is typically 0.6 to 1.1 eV too narrow, and can close."], "caution": "Some of these results are doubtful; see the notes after them.", "values": {"host_band_gap_eV": 1.47, "stable_charges": [0, -1], "transition_levels": [{"charges": "0/-1", "above_valence_band_eV": 0.03, "below_conduction_band_eV": 1.44, "kind": "shallow acceptor"}]}, "structure": {"cell": {"a": 4.034, "b": 13.549, "c": 11.07}, "sites": [["Ca", "4c", 0, 0.2187, 0.25], ["Y", "4a", 0, 0, 0], ["Cu", "4c", 0, 0.5242, 0.25], ["Te", "4c", 0, 0.9013, 0.25], ["Se", "8f", 0, 0.3648, 0.5766]], "relaxed_in": "r²SCAN+rVV10", "starting_structure": "a calculated one from the Open Quantum Materials Database"}, "ground_state": {"method": "r²SCAN+rVV10", "program": "our DFT code", "energy_above_hull_meV_per_atom": 41, "magnetic_order": "none"}, "notes_on_the_results": {"notes": ["VASP then ran HSE06 on two of the defect's structures and on the perfect cell, with the atoms held. Those are the states that were stable in r²SCAN or might become so, and the hybrid hasn't tested any other charge. The valence-band top is the perfect cell's highest level, moved by r²SCAN's step from its k-point to the true top, and the gap of 1.5 eV is HSE06's by our DFT code. These values leave out spin–orbit coupling, which narrows the ground state's gap by 0.07 eV.", "As the Fermi level rises through the gap, the defect's charge goes from 0 to −1. (0/−1) is shallow: no deeper state of its hole was found, and a hydrogen-like model with a calculated band mass of 0.56 free-electron masses binds it by roughly 0.032 eV. No positive state was found to be stable in the gap.", "Counting from the valence-band top, the study from r²SCAN+rVV10's energies, in the same gap, has (0/−1) shallow, about 0.032 eV from the valence-band top by a hydrogen-like model.", "At a charge of −1, it has 1 Cu at 2.00 Å, 2 Y at 2.23 Å and 2 Ca at 2.74 to 2.89 Å, where Se had 1 Cu at 2.44 Å, 2 Y at 2.85 Å and 2 Ca at 3.01 Å, and lies 0.6 Å off the site.", "In HSE06 some of the charge is in a band at a charge of 0, so that state is left out.", "These further numbers aren't settled. A state at a charge of 0 isn't counted, since some of the charge is in a band. If it is counted, then by HSE06's own states, at 0 and −1, (0/−1) lies 0.12 eV inside the valence band. The energy of so spread a hole depends on the cell. At its one k-point, the perfect crystal's highest filled level lies 0.35 eV below the valence-band top, and the hole gains up to 0.09 eV by exchange with itself."], "on_the_method": {"known_error": "Only two deep acceptors' levels were checked, which were 0.06 and 0.13 eV deeper than measured."}}, "run_times": {"this_property": ["Our DFT code, r²SCAN single point, 2 runs (12 atoms): 12 s (40 k-points) and 36 s (144 k-points) on 4 vCPUs (AMD EPYC).", "Our DFT code, r²SCAN single point with band energies, 2 runs (12 atoms, 40 k-points): 16 s (bands at 4 k-points) and 27 s (bands at 52 k-points) on 4 vCPUs (AMD EPYC).", "Our DFT code, HSE06 single point with band energies (12 atoms, 81 k-points, bands at 1 k-point): 2.6 min on 16 vCPUs (AMD EPYC).", "Our DFT code, r²SCAN single point with band energies (12 atoms, 96 k-points, bands at 4 k-points): 21 s on 4 vCPUs (Intel Xeon).", "Our DFT code, r²SCAN DFPT Γ-point phonons, permittivity and Born charges with their ground state (12 atoms, 96 k-points, further k-points of its own for the field's response): 2.7 min on 16 vCPUs (Intel Xeon).", "pydefect, finite-size charge corrections, 10 runs: 2 s each on 4 vCPUs, summing to 20 s.", "Its runs, timed or not, include those on the perfect crystal, and the semilocal search for the defect's structures."]}}